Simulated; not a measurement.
{"formula": "Y2NiPtC", "space_group": "P4/mmm", "property": "plasma frequency and Fermi velocity", "method": {"name": "r²SCAN", "program": "The DFT code and BoltzTraP2 26.3.1", "known_error": "In our tests on 28 metals, its plasma frequencies missed the measured ones by 13% in the median and were mostly too high, most of all in the magnets Fe and FeSn, at 1.7 and 2.6 times the measured."}, "notes": ["BoltzTraP2 interpolated the bands from 1421 irreducible k-points. The sums over the Fermi surface are at 300 K, without spin–orbit coupling. The plasma frequency is Drude's, unscreened. All electrons are taken to have one mean free path λ, which isn't calculated. Correlations that make electrons heavier are left out."], "values": {"plasma_frequency_eV": 4.17, "rms_fermi_velocity_1e5_m_per_s": 5.04, "resistivity_times_mean_free_path_1e-16_ohm_m2": 15.2, "lowest_plasma_frequency_eV": 3.59, "highest_plasma_frequency_eV": 5.13, "resistivity_times_mean_free_path_along_best_axis_1e-16_ohm_m2": 9.54, "resistivity_times_mean_free_path_along_worst_axis_1e-16_ohm_m2": 21.5}, "structure": {"cell": {"a": 4.954, "c": 3.597}, "sites": [["Y", "2e", 0, 0.5, 0.5], ["Ni", "1a", 0, 0, 0], ["Pt", "1c", 0.5, 0.5, 0], ["C", "1b", 0, 0, 0.5]], "relaxed_in": "r²SCAN", "starting_structure": "a calculated one from the Alexandria database"}, "ground_state": {"method": "r²SCAN", "program": "dft", "energy_above_hull_meV_per_atom": 82, "magnetic_order": "none"}, "notes_on_the_results": {"notes": ["The plasma frequency is 3.59 eV in the ab plane and 5.13 along c, with a root mean square of 4.17. On their own k-mesh, these sums have 0.46 states per eV and atom at the Fermi level.", "The resistivity times λ is 21.5 × 10⁻¹⁶ Ω m² in the ab plane and 9.54 along c, with a harmonic mean of 15.2."]}, "run_times": {"this_property": ["r²SCAN single point with band energies, 5 runs (5 atoms, 504 k-points): from 13 s (bands at 225 k-points) to 24 s (bands at 320 k-points) on 4 vCPUs (Intel Xeon), summing to 98 s.", "r²SCAN single point with band energies, 2 runs (5 atoms, 504 k-points): 9 s (bands at 532 k-points) and 12 s (bands at 1,421 k-points) on 16 vCPUs (Intel Xeon).", "BoltzTraP2, band interpolation and Boltzmann transport, 4 runs (5 atoms, 4 bands): from 8 s (225 irreducible k-points) to 23 s (1,421 irreducible k-points) on 4 vCPUs (AMD EPYC), summing to 50 s.", "Together these used 15 vCPU-minutes."]}}